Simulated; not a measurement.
{"formula": "AmMoO5", "space_group": "P2_1/c", "property": "relaxed structure and formation energy", "method": {"name": "r²SCAN", "program": "dft", "known_error": "On compounds of Pa to Cm in our tests, with or without rVV10, it missed over 50 measured formation enthalpies by 0.07 to 0.08 eV per atom and 147 volumes by 2.2% on average."}, "notes": ["DFT took every step of the relaxation. No distortion of lower symmetry was looked for, except any that an order of spins or orbitals brings, so the crystal may be unstable against one.", "The values with spin–orbit coupling rest on a further run, with no atom moved and the spins started along c. All the others leave it out. With Pa to Cm we haven't tested the coupling's effect on the formation energy against measurement, and it can differ much between functionals and between programs.", "The hull is built from a list of measured and predicted phases of these elements, in the same method. Most of those were relaxed by a learned potential and then loosely by DFT, which in a few left the potential's cell as it was.", "In our tests the cohesive energies of 22 transition metals missed by 0.4 eV per atom on average, and a compound carries its elements' errors in proportion.", "In our tests the cohesive energies of Th to Cm missed by up to 1 eV per atom.", "The density takes Am's mass number as 243.", "A label such as O1 counts that element's sites, in the structure's order.", "The formation energy is relative to distorted double hcp Am (antiferromagnetic in r²SCAN, unlike the real metal), bcc Mo and O₂ molecules.", "Rough estimates, from structures that learned potentials relaxed, put some other structures of this formula higher, and DFT didn't calculate them.", "Nearly all the compounds of Am from which the hull is built are copies of like elements' compounds, so a missing competing phase is likelier than usual.", "A partly filled 5f shell has several states in r²SCAN, and a calculation can end in one that is up to 0.1 eV per atom above the lowest, with another gap and another ranking of the magnetic orders. In our tests against measurement, r²SCAN bound trivalent americium too weakly, by about 0.8 eV for each Am atom, and tetravalent by 0.4. So it can make americium divalent where it really isn't.", "The moments on americium are the spins alone, without the orbital moment, which opposes the spin and is usually as large or larger. The real moments on americium, and their order, may be quite different, or they may vanish.", "Americium has no stable isotope, so this crystal is radioactive.", "Its two gaps alone don't show whether spin–orbit coupling has inverted the bands.", "With spin–orbit coupling a gap in r²SCAN is usually too narrow, unless the bands are inverted, so it needn't be nearer the real one than the gap without.", "r²SCAN can choose the wrong magnetic order, or give one to a crystal that really has none."], "values": {"formation_energy_eV_per_atom": -2.464, "energy_above_hull_meV_per_atom": 43, "cohesive_energy_eV_per_atom": 5.62, "band_gap_eV": 0.52, "gap_is_direct": false, "least_direct_gap_eV": 0.55, "density_g_per_cm3": 7.0, "volume_Å3_per_atom": 14.2, "magnetic_order": "ferromagnetic", "kind_of_order_is_decided_in_this_method": true, "net_moment_μB_per_formula_unit": 5.0, "formation_energy_with_spin_orbit_eV_per_atom": -2.511, "band_gap_with_spin_orbit_eV": 0.33, "dimensions_of_bonding": 3, "is_polar": false, "nearest_neighbours_Å": {"Mo–O": 1.75, "Am–O": 2.1}, "neighbours": {"Am": "8 O at 2.10 to 2.54 Å", "Mo": "5 O (4 at 1.75 to 1.82 and 1 at 2.33 Å) [distorted MoO₅ trigonal bipyramid]", "O1": "2 Am at 2.10 and 2.22 Å and 1 Mo at 2.33 Å", "O2 and O5": "1 Mo at 1.82 Å and 2 Am at 2.37 to 2.54 Å", "O3 and O4": "1 Mo at 1.75 to 1.76 Å and 1 Am at 2.30 to 2.41 Å"}, "shortest_distances_of_other_pairs_Å": {"Am–Mo": 3.5, "Am–Am": 3.51, "Mo–Mo": 3.91}, "lowest_mixture_of_other_formulas": [{"formula": "MoO3", "space_group": "P2_1/c", "share_of_atoms": 0.571, "formation_energy_eV_per_atom": -2.069, "structure_is_from": "the Materials Project"}, {"formula": "AmO2", "space_group": "Fm-3m", "share_of_atoms": 0.429, "formation_energy_eV_per_atom": -3.092}], "energy_above_that_mixture_meV_per_atom": 43}, "structure": {"cell": {"a": 5.235, "b": 12.481, "c": 6.576, "beta": 112.29}, "sites": [["Am", "4e", 0.1235, 0.0581, 0.3121], ["Mo", "4e", 0.4046, 0.1407, 0.8609], ["O", "4e", 0.0022, 0.5932, 0.928], ["O", "4e", 0.2106, 0.06, 0.9839], ["O", "4e", 0.2812, 0.6548, 0.417], ["O", "4e", 0.2905, 0.2267, 0.2902], ["O", "4e", 0.4889, 0.5737, 0.8396]], "relaxed_in": "r²SCAN", "before_relaxation": {"source": "a guess, made by putting other elements into another crystal's structure, with its cell estimated from like compounds, by learned potentials and a fit to DFT's volumes", "space_group": "P2_1/c", "cell": {"a": 5.431, "b": 12.749, "c": 7.052, "beta": 115.42}, "sites": [["Am", "4e", 0.1494, 0.0578, 0.2869], ["Mo", "4e", 0.4112, 0.1366, 0.8537], ["O", "4e", 0.0023, 0.5764, 0.9509], ["O", "4e", 0.2069, 0.0649, 0.959], ["O", "4e", 0.2751, 0.6503, 0.4274], ["O", "4e", 0.2925, 0.2351, 0.2841], ["O", "4e", 0.4922, 0.5722, 0.8376]]}}, "notes_on_the_results": {"notes": ["Through its 8 O, Am shares edges with 3 Am and 2 Mo, and corners with 4 Mo. Through its 5 O, Mo shares edges with 2 Am, and corners with 4 Am.", "The MoO₃ in the mixture lies 28 meV per atom below a measured form, which is in space group Pnma (COD 9014987).", "The band gap is indirect, from a point near k = (0.13, 0, −0.08) to the zone-boundary point k = (0.5, 0, 0). Both edges of the gap belong to the majority spin. The least direct gap within one spin lies at a point near k = (0.27, 0, −0.02). r²SCAN puts the filled 5f levels of americium too high and the empty ones too low, so the real gap may be much wider than r²SCAN's, as it was by 1.5 to 2 eV in our tests of three dioxides. Here k is in the reciprocal axes of the conventional cell."]}, "run_times": {"relaxation_and_ground_state": ["r²SCAN single point, 27 runs (spin-polarised): from 16 s (28 atoms, 40 k-points, light settings) to 3.8 min (112 atoms, 10 k-points, light settings) on 16 vCPUs, summing to 39 min.", "r²SCAN relaxation, 2 runs (28 atoms, 48 k-points, spin-polarised): 99 s (2 steps) and 3.3 min (13 steps) on 16 vCPUs.", "r²SCAN single point with band energies, 3 runs (28 atoms, spin-polarised): from 76 s (96 k-points, bands at 126 k-points) to 2.5 min (96 k-points, bands at 27 k-points) on 16 vCPUs, summing to 5.1 min.", "r²SCAN+SOC single point with band energies, 2 runs (28 atoms, 40 k-points): 7.4 min (bands at 21 k-points) and 37 min (with a search for the band edges over many further k-points) on 16 vCPUs (Intel Xeon).", "Together these used 25 vCPU-hours."]}}